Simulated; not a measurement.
{"formula": "Sc3RhInGa2Ge2", "space_group": "Amm2", "property": "optical response and colour of a metal", "method": {"name": "r²SCAN", "program": "dft", "known_error": "In our tests on 21 metals, its reflectance near 633 nm missed the measured one by 4 percentage points in the median, but by 19 to 28 in copper, TiN and AuAl₂, and in an earlier test by 38 in VN."}, "notes": ["The spectrum is that of independent particles, without local fields or spin–orbit coupling. The free electrons' damping isn't calculated, but taken as 0.1 eV. The transitions between bands are smeared by 0.1 eV, and their lifetimes, which would smooth peaks and dips, are left out.", "A reflectance is a flat surface's at normal incidence, and the colour is that of its mirror reflection in daylight. They and ε are means over polarisations. The film is free-standing and has that mean ε, and the sunlight is AM1.5G. The sphere is far smaller than the wavelength, and a value for a range is a mean over photon energy. The dip is the lowest clear local minimum from 390 to 750 nm, and its place is only rough.", "The lowest plasmon is taken as the first energy at which ε₁ rises through zero with an ε₂ under 2, or under 5 if that zero is sharp. The strongest peak of energy loss can lie far higher. Over 8 eV ε₁ often grazes zero, so the plasmon can be many eV wide, and another zero could have counted. Its energy hasn't been tested against measurement."], "values": {"unscreened_plasma_energy_of_free_electrons_eV": 2.7, "polarisation_of_plasmon_and_onset": "none, as they are those of the mean ε", "lowest_plasmon_eV": 15.13, "interband_onset_eV": null, "reflectance_percent": {"450 nm": 54, "550 nm": 48, "633 nm": 49, "650 nm": 49}, "permittivity_at_633_nm": {"ε1": 11, "ε2": 20}, "dip_in_reflectance": {"wavelength_nm": 560, "reflectance_percent": 48}, "interband_ε2": {"0.5 eV": 24, "0.75 eV": 8.8, "1 eV": 18, "1.25 eV": 20, "1.5 eV": 22, "2 eV": 20, "3 eV": 18, "5 eV": 9.5}, "colour_CIELAB": {"L*": 75, "a*": 1, "b*": -4, "C*": 4}, "sunlight_absorbed_by_an_opaque_piece_percent": 50, "daylight_through_a_10_nm_film_percent": 21, "width_of_hyperbolic_range_eV": 0.0, "absorption_of_a_small_sphere_in_water_um2_per_um3": {"400 to 700 nm": 9.7, "700 to 1350 nm": 3.5}, "mean_interband_ε2_from_800_to_2500_nm": 17}, "structure": {"cell": {"a": 4.064, "b": 11.677, "c": 6.853}, "sites": [["Sc", "2a", 0, 0, 0], ["Sc", "4d", 0, 0.2075, 0.3869], ["Rh", "2a", 0, 0, 0.6125], ["In", "2b", 0.5, 0, 0.3502], ["Ga", "4e", 0.5, 0.1204, 0.7182], ["Ge", "4e", 0.5, 0.1718, 0.0877]], "relaxed_in": "r²SCAN", "starting_structure": "a calculated one from the Open Quantum Materials Database"}, "ground_state": {"method": "r²SCAN", "program": "dft", "energy_above_hull_meV_per_atom": 20, "magnetic_order": "none"}, "notes_on_the_results": {"notes": ["The free electrons' plasma energy is 2.70 eV (2.8 along a, 2.7 along b and 2.6 along c). The mean ε₁ first rises through zero at 0.64 eV, but with an ε₂ of 14 that is too damped to count as a plasmon. The lowest zero that is sharp, or has little loss, is the plasmon at 15.13 eV.", "Up to 8 eV, the mean ε₂ of the transitions between bands has local peaks of 23 at 1.7 eV and 25 at 2.6 eV. It is already over 1 at 0.3 eV, the lowest energy that is looked at, so no onset is given. A clear window, in which it stays under 1 just above the plasmon, is looked for only where the plasmon lies under 5 eV.", "At 633 nm, depending on the polarisation, it reflects 50% along a, 48% along b and 49% along c, a contrast of 2 points.", "Between 0.5 and 5 eV, a small sphere of it in water absorbs with its most prominent peak at 0.64 eV, where its cross-section for each volume is 4.8 μm² per μm³ and ε is −0.61 + 11i for the polarisation that absorbs most. By 5 eV that cross-section has risen further, to 56. The sphere's plasmon needs ε₁ near −3.5 and a small ε₂.", "From 3.42 eV to 3.79 eV, ε₁ is negative for one polarisation and positive for another, and that is the widest of several such stretches. But to count as hyperbolic it has to be larger in size than ε₂ in both, and no such range is 0.05 eV wide. Within that stretch it comes nearest at 3.60 eV, where ε is 0.60 + 16i along a, −0.91 + 22i along b and −0.64 + 20i along c."]}, "run_times": {"this_property": ["r²SCAN single point with independent-particle optics (9 atoms, 360 k-points, 180-point k-mesh for the optics, 128 bands, k·p interpolation between the k-points): 1.8 min on 4 vCPUs (AMD EPYC)."]}}